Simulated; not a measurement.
{"formula": "CrPt12Al3", "space_group": "P4/mmm", "property": "orbital make-up of the electronic states", "method": {"name": "r²SCAN, with Löwdin's projections of the states", "program": "our DFT code", "known_error": "In our tests on 61 crystals, our DFT code and VASP agreed within 0.05 eV on a centre and 1 point on a share nine times in ten, but another choice of orbitals often changes a share by 10 to 60% of itself, and typically moves a centre by 0.1 eV, or by 0.3 for an early metal's d and 0.7 for a metal's p."}, "notes": ["Our DFT code projects the states on free atoms' orbitals, made orthogonal by Löwdin's method, and our own script averages over energy, so counts and shares are approximate.", "A shell's centre is the mean energy of the middle 80% of its filled states, over all its element's atoms, and its marks are the means around their 10% and 90% points. Its count includes its share of the bonds, so a formally empty shell has one too.", "Energies are from the Fermi level, and states are counted down to −12 eV, or −17 for Cr 3d and Al 3p. A shell may have gaps between its marks, so its centre is a mean and needn't be a level. Weight in a distant band can pull a mark far out, and the centre too.", "Densities of states are of both spins, and are converged to about 5%, except beside narrow peaks and in dips. Those at the Fermi level are averaged over about 0.1 eV, so beside a steep edge they take in its tail.", "The rest of the states lies in shells that aren't named, such as most elements' outer s, or in no orbital, as between the atoms. Most metals' empty p shells aren't projected on, so their neighbours' counts and shares take in part of that weight.", "These states are calculated without spin–orbit coupling, which would split Pt 5d.", "The remaining notes are on the crystal's structure and ground state.", "r²SCAN puts the magnetic metals Cr, Fe and Co too low in energy beside many of their compounds, so one that has been made can seem unstable, most of all where that element is among its competing phases.", "A non-collinear magnetic order, of which none was calculated, may be lower.", "r²SCAN can give a metal moments that are too large, or that the real one lacks, and can choose the wrong order."], "caution": "The crystal's structure or ground state is in some doubt; see the notes after the results.", "structure": {"cell": {"a": 3.894, "c": 15.555}, "sites": [["Cr", "1a", 0, 0, 0], ["Pt", "1c", 0.5, 0.5, 0], ["Pt", "1d", 0.5, 0.5, 0.5], ["Pt", "2h", 0.5, 0.5, 0.2504], ["Pt", "4i", 0, 0.5, 0.1259], ["Pt", "4i", 0, 0.5, 0.3751], ["Al", "1b", 0, 0, 0.5], ["Al", "2g", 0, 0, 0.2516]], "relaxed_in": "r²SCAN", "starting_structure": "a calculated one from the Alexandria database"}, "values": {"filled_shells": {"Cr 3d": {"electrons_per_atom": 4.9, "centre_eV": -2.0, "lower_mark_eV": -5.2, "upper_mark_eV": -0.2}, "Pt 5d": {"electrons_per_atom": 8.9, "centre_eV": -3.66, "lower_mark_eV": -6.2, "upper_mark_eV": -1.2}, "Al 3p": {"electrons_per_atom": 2.1, "centre_eV": -5.09, "lower_mark_eV": -8.1, "upper_mark_eV": -1.6}}, "states_at_the_fermi_level_per_eV_per_atom": 0.89, "mean_states_per_eV_per_atom_in_ranges_from_the_fermi_level": {"−1.5 to 0 eV": 0.82, "−0.3 to 0 eV": 0.84, "0 to 0.3 eV": 0.67, "0 to 1.5 eV": 0.31}, "shares_at_the_fermi_level_percent": {"Pt 5d": 73, "Cr 3d": 17, "Al 3p": 2, "the rest": 8}, "states_at_the_fermi_level_per_eV_per_atom_of_its_element": {"Cr 3d": 2.38, "Pt 5d": 0.87, "Al 3p": 0.1}}, "ground_state": {"method": "r²SCAN", "program": "our DFT code", "energy_above_hull_meV_per_atom": 16, "magnetic_order": "antiferromagnetic", "kind_of_order_is_decided_in_this_method": false}, "notes_on_the_results": {"notes": ["Within 1.5 eV of the Fermi level the density of states, per eV and atom and averaged over about 0.1 eV, is highest (0.99) at −1.30 eV. Within 1.5 eV of the Fermi level it is lowest (0.12) at +1.00 eV.", "The remaining notes are on the crystal's structure and ground state.", "The magnetic order is undecided, since the lowest states are too close to rank with confidence."]}, "run_times": {"this_property": ["Our DFT code, r²SCAN single point with density of states (32 atoms, 243 k-points, 867-point k-mesh for the density of states, spin-polarised): 4.0 min on 16 vCPUs (AMD EPYC)."]}}